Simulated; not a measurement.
{"layers_of": "CN", "formula": "CN", "series": "Only the coverage changes.", "face": "NiAl(110)", "about": "Part of a network of reactions for the thermal atomic layer deposition of NiAl on itself. The slab was cut from the crystal at rev-vdW-DF2's lattice (a = 2.881 Å), and is 6.2 Å thick, with its lowest 50% of atoms held and Al and Ni outermost. In rev-vdW-DF2 it had the lowest surface energy of 8 endings of 5 low-index faces that aren't polar, each in its smallest cell, at chemical potentials midway between those of the film's equilibria with its two neighbouring solids. In rev-vdW-DF2's tests of this slab with Cl, CO and an adatom, a finer k-mesh than the energies' moved an energy of adsorption by up to 0.02 eV (1.2%), a wider cell (where the site was the same) by 0.01 eV (1.1%), and more held layers by 0.04 eV (2.9%), where the percentages are of those energies' mean size.", "method": "Plane-wave PAW DFT in our DFT code. rev-vdW-DF2 made the structures and vibrations, from starts that learned potentials proposed, and r²SCAN+rVV10, optB88-vdW and RPBE are single points on those structures. optB88-vdW is close kin to rev-vdW-DF2, so their agreement shows little. RPBE has no dispersion, so it binds large fragments too weakly, to the slab and to each other. A star marks what is adsorbed. Energies are electronic, with no zero-point energy unless they say so. PET-MAD ran with D3 dispersion. The slab is Al32Ni32, with its lowest 32 atoms held, in a cell of 0.94 nm² by 22.5 Å, with a dipole correction. Its k-mesh is 2×2 shifted for structures and 3×3 for energies, which are extrapolated from a Gaussian smearing of 0.2 eV. Each energy had a search for lower electronic states. rev-vdW-DF2's also tested for a magnet, and the other methods have spin only where it found one. Each layer is the lowest that was found with every copy whole and touching the slab, and with no atom of the slab over about 1.8 Å from its site. It has to repeat with the cell, so an order that doesn't fit is missed. Copies may not come within bonding distance, of about 1.25 single bonds, except by metal, Si or B atoms, or as bare P. Nothing here tests a layer against breaking up, or against a compound of the film.", "known_errors": ["Against 9 binding energies of H, O and small molecules on Ru, Rh and Ir, derived from measurements, the mean absolute error was 0.33 eV (29% of the mean size) in rev-vdW-DF2, 0.49 (43%) in r²SCAN+rVV10, 0.33 (29%) in optB88-vdW and 0.29 (25%) in RPBE. In rev-vdW-DF2, all of them were too strong. RPBE's error is mostly that of NH₃ and two alkanes, which it binds too weakly or not at all. In rev-vdW-DF2, 7 differences between them of over 0.2 eV (0.61 on average) were 25% off, and 100% had the right sign. So rev-vdW-DF2 missed our pass mark (0.2 eV and 25%, with differences under 50% off and 85% right in sign). Trends between faces are barely tested. No measured case had a halogen, a precursor or a large ligand, or was on Mo or a compound.", "Against the 7 densest layers seen in vacuum on Ru and Rh, the mean absolute error was 0.10 of a layer (17% of the mean size) in rev-vdW-DF2, 0.14 (23%) in r²SCAN+rVV10, 0.10 (17%) in optB88-vdW and 0.08 (14%) in RPBE. Ours end where one more molecule binds by under 30 kT, partly at assumed temperatures, and Cl's and Br's were 56% and 31% too dense in rev-vdW-DF2, though slow sticking may limit the measured ones. Against 2 measured falls of binding with coverage on Ru, the mean absolute error was 0.18 eV (41% of the mean size) in rev-vdW-DF2, 0.15 (34%) in r²SCAN+rVV10, 0.18 (40%) in optB88-vdW and 0.07 (16%) in RPBE. So rev-vdW-DF2 met our pass mark (20% in the layers, and 0.2 eV and 50% in the falls). No measured case was of a large ligand, or on Mo or a compound.", "For 42 random fragments and faces, a search twice as long from another seed differed by 0.010 eV a copy on average over 216 counts (4% of their mean change with coverage), and 0.24 at worst, where no atom of the slab had moved by over 0.8 Å. Where one had, it was 0.037 eV a copy on average over 69 counts (11% of their mean change with coverage), and 0.23 at worst.", "In 54 random cases with no spin in the narrower cells, VASP's r²SCAN+rVV10 gave the changes in a copy's mean energy with coverage within 0.011 eV of this program's on average (2.4% of their mean size), and 0.05 eV at worst."], "search": "At each count the learned potential PET-MAD began 80 to 112 relaxations, of ordered and random arrangements and of changes to the lowest. Another learned potential also ranked the lowest, with short anneals. DFT relaxed up to 7 of each count, and a lower one may exist.", "reaction": "CH4(g) + NH3(g) → CN* + 3.5 H2(g)", "how_to_read": "A further copy's energy is the mean for those added since the row before. Structures have z from the clean slab's highest atom. Only the last listed copy vibrates, with everything else still, and it needn't be a typical one.", "clean_face_in_rev-vdW-DF2": {"sides_Å": [[9.98, 0.0], [-3.33, 9.41]], "repeats_of_its_smallest_cell": 8, "work_function_eV": 4.89, "highest_atoms_Å": "Al 5.82 4.70 -2.10; Al 0.83 4.70 -2.10; Al 4.16 2.35 -2.10; Al 7.48 0.00 -2.10; Al 9.15 2.35 -2.10; Al 2.49 0.00 -2.10; Al 2.49 7.06 -2.10; Al 7.48 7.06 -2.10; Ni 4.99 7.06 -2.13; Ni 0.00 7.06 -2.13; Ni 3.33 4.70 -2.13; Ni 6.65 2.35 -2.13; Ni 8.32 4.70 -2.13; Ni 1.66 2.35 -2.13; Ni 4.99 0.00 -2.13; Ni 9.98 0.00 -2.13; Al 4.16 5.88 0.00; Al -0.83 5.88 0.00; Al 2.49 3.53 0.00; Al 5.82 1.18 0.00; Al 7.48 3.53 0.00; Al 0.83 1.18 0.00; Al 0.83 8.23 0.00; Al 5.82 8.23 0.00; Ni 6.65 5.88 -0.18; Ni 1.66 5.88 -0.18; Ni 4.99 3.53 -0.18; Ni 8.32 1.18 -0.18; Ni 0.00 3.53 -0.18; Ni 3.33 1.18 -0.18; Ni 3.33 8.23 -0.18; Ni -1.66 8.23 -0.18"}, "layers": [{"copies": 1, "per_nm²": 1.1, "each_further_copy_eV": {"rev-vdW-DF2": 2.27, "r²SCAN+rVV10": 2.38, "optB88-vdW": 2.18, "RPBE": 2.97, "range": "0.79 eV, 32% of their mean size (0.20 eV without RPBE)", "signs": "agree"}, "in_rev-vdW-DF2": {"copies_by_their_bonds": {"C to 1 Al and 2 Ni; N to 1 Al and 2 Ni": 1}, "bonds_to_the_slab_Å": {"C–Al": "1.99", "C–Ni": "2.08", "N–Al": "1.97", "N–Ni": "2.24"}, "mean_bader_charge_e": -1.39, "work_function_eV": 4.89, "largest_move_of_a_slab_atom_Å": 0.16, "the_last_copy's_wavenumbers_cm-1": "192 273 304 321 392 1654", "structure_Å": "C 7.05 7.36 1.14; N 8.05 6.66 1.33"}}, {"copies": 3, "per_nm²": 3.2, "each_further_copy_eV": {"rev-vdW-DF2": 2.38, "r²SCAN+rVV10": 2.5, "optB88-vdW": 2.31, "RPBE": 3.0, "range": "0.69 eV, 27% of their mean size (0.19 eV without RPBE)", "signs": "agree"}, "mean_of_all_copies_eV": {"rev-vdW-DF2": 2.35, "r²SCAN+rVV10": 2.46, "optB88-vdW": 2.27, "RPBE": 2.99}, "in_rev-vdW-DF2": {"copies_by_their_bonds": {"C to 1 Al and 2 Ni; N to 1 Al and 2 Ni": 2, "C to 1 Al and 2 Ni; N to 1 Al and 1 Ni": 1}, "bonds_to_the_slab_Å": {"C–Al": "2.00 to 2.23", "C–Ni": "1.82 to 2.19", "N–Al": "1.99 to 2.12", "N–Ni": "2.22 to 2.26"}, "to_the_nearest_other_copy_Å": "3.38 to 3.95", "mean_bader_charge_e": -1.24, "work_function_eV": 5.01, "largest_move_of_a_slab_atom_Å": 0.15, "the_last_copy_is_bonded": "C to 1 Al and 2 Ni; N to 1 Al and 2 Ni", "the_last_copy's_wavenumbers_cm-1": "195 284 305 317 373 1668", "structure_Å": "C 4.53 2.37 1.17; N 4.60 1.23 1.63; C 7.94 6.76 1.19; N 6.92 7.42 1.36; C 2.03 7.38 1.18; N 3.04 6.69 1.37"}}, {"copies": 4, "per_nm²": 4.3, "each_further_copy_eV": {"rev-vdW-DF2": 2.3, "r²SCAN+rVV10": 2.4, "optB88-vdW": 2.21, "RPBE": 2.97, "range": "0.76 eV, 31% of their mean size (0.19 eV without RPBE)", "signs": "agree"}, "mean_of_all_copies_eV": {"rev-vdW-DF2": 2.34, "r²SCAN+rVV10": 2.44, "optB88-vdW": 2.26, "RPBE": 2.98}, "in_rev-vdW-DF2": {"copies_by_their_bonds": {"C to 1 Al and 2 Ni; N to 1 Al and 2 Ni": 4}, "bonds_to_the_slab_Å": {"C–Al": "2.01", "C–Ni": "2.09 to 2.10", "N–Al": "2.01", "N–Ni": "2.25 to 2.26"}, "to_the_nearest_other_copy_Å": "3.96 to 4.05", "mean_bader_charge_e": -1.32, "work_function_eV": 4.91, "largest_move_of_a_slab_atom_Å": 0.12, "the_last_copy's_wavenumbers_cm-1": "189 272 302 322 360 1650", "structure_Å": "C 6.25 4.39 1.21; N 5.26 5.10 1.40; C 2.93 -0.30 1.21; N 1.93 0.40 1.40; C 0.38 5.03 1.21; N 1.37 4.32 1.40; C 7.92 -0.31 1.21; N 6.92 0.40 1.40"}}, {"copies": 6, "per_nm²": 6.4, "each_further_copy_eV": {"rev-vdW-DF2": 2.45, "r²SCAN+rVV10": 2.64, "optB88-vdW": 2.31, "RPBE": 3.0, "range": "0.69 eV, 27% of their mean size (0.33 eV without RPBE)", "signs": "agree"}, "mean_of_all_copies_eV": {"rev-vdW-DF2": 2.38, "r²SCAN+rVV10": 2.51, "optB88-vdW": 2.27, "RPBE": 2.99}, "in_rev-vdW-DF2": {"copies_by_their_bonds": {"C to 1 Al and 1 Ni; N to 1 Al": 3, "C to 1 Al and 2 Ni; N to 1 Al and 2 Ni": 2, "C to 1 Al and 2 Ni; N to 1 Al and 1 Ni": 1}, "bonds_to_the_slab_Å": {"C–Al": "1.97 to 2.18", "C–Ni": "1.83 to 2.20", "N–Al": "1.96 to 2.13", "N–Ni": "2.19 to 2.29"}, "to_the_nearest_other_copy_Å": "2.97 to 3.30", "mean_bader_charge_e": -1.07, "work_function_eV": 5.68, "largest_move_of_a_slab_atom_Å": 0.16, "the_last_copy_is_bonded": "C to 1 Al and 2 Ni; N to 1 Al and 2 Ni", "the_last_copy's_wavenumbers_cm-1": "220 306 312 359 412 1728", "structure_Å": "C 7.00 7.30 1.20; N 7.94 6.53 1.35; C 6.49 -0.24 1.46; N 6.15 0.72 2.09; C 8.62 2.73 1.21; N 9.56 1.97 1.39; C 1.64 4.85 1.39; N 1.93 3.84 1.97; C 4.92 4.50 1.42; N 4.64 5.48 2.04; C -0.21 9.12 1.22; N -1.21 9.81 1.40"}}, {"copies": 8, "per_nm²": 8.5, "each_further_copy_eV": {"rev-vdW-DF2": 3.12, "r²SCAN+rVV10": 3.45, "optB88-vdW": 2.98, "RPBE": 3.71, "range": "0.73 eV, 22% of their mean size (0.47 eV without RPBE)", "signs": "agree"}, "mean_of_all_copies_eV": {"rev-vdW-DF2": 2.56, "r²SCAN+rVV10": 2.74, "optB88-vdW": 2.45, "RPBE": 3.17}, "in_rev-vdW-DF2": {"copies_by_their_bonds": {"C to 2 Al and 1 Ni": 4, "C to 1 Al and 2 Ni; N to 1 Al and 2 Ni": 4}, "bonds_to_the_slab_Å": {"C–Al": "1.98 to 2.44", "C–Ni": "1.86 to 2.16", "N–Al": "1.93", "N–Ni": "2.25 to 2.27"}, "to_the_nearest_other_copy_Å": "2.87 to 3.13", "mean_bader_charge_e": -0.98, "work_function_eV": 7.04, "largest_move_of_a_slab_atom_Å": 0.19, "the_last_copy_is_bonded": "C to 1 Al and 2 Ni; N to 1 Al and 2 Ni", "the_last_copy's_wavenumbers_cm-1": "281 304 335 382 424 1777", "structure_Å": "C 2.13 5.55 1.56; N 2.46 5.31 2.66; C 8.78 0.84 1.56; N 9.11 0.60 2.66; C -0.53 3.90 1.55; N -0.90 4.15 2.64; C 7.91 6.76 1.22; N 6.91 7.45 1.33; C 2.80 8.60 1.55; N 2.42 8.86 2.64; C 4.58 2.06 1.22; N 3.59 2.75 1.33; C 6.24 4.40 1.22; N 5.25 5.11 1.34; C 2.91 -0.30 1.22; N 1.93 0.41 1.33"}}, {"copies": 9, "per_nm²": 9.6, "each_further_copy_eV": {"rev-vdW-DF2": 3.67, "r²SCAN+rVV10": 4.06, "optB88-vdW": 3.45, "RPBE": 4.17, "range": "0.72 eV, 19% of their mean size (0.61 eV without RPBE)", "signs": "agree"}, "mean_of_all_copies_eV": {"rev-vdW-DF2": 2.68, "r²SCAN+rVV10": 2.89, "optB88-vdW": 2.56, "RPBE": 3.28}, "in_rev-vdW-DF2": {"copies_by_their_bonds": {"C to 2 Al and 1 Ni": 4, "C to 1 Al and 2 Ni; N to 1 Al and 2 Ni": 3, "C to 1 Al": 1, "C to 1 Al and 2 Ni; N to 1 Al": 1}, "bonds_to_the_slab_Å": {"C–Al": "1.95 to 2.44", "C–Ni": "1.86 to 2.16", "N–Al": "1.90 to 2.03", "N–Ni": "2.22 to 2.26"}, "to_the_nearest_other_copy_Å": "2.81 to 3.00", "mean_bader_charge_e": -0.92, "work_function_eV": 7.72, "largest_move_of_a_slab_atom_Å": 0.4, "the_last_copy_is_bonded": "C to 1 Al and 2 Ni; N to 1 Al", "the_last_copy's_wavenumbers_cm-1": "220 284 307 363 459 1838", "structure_Å": "C 5.84 1.17 2.33; N 5.70 1.27 3.48; C 1.18 6.35 1.50; N 0.85 6.70 2.57; C -0.60 3.83 1.50; N -1.05 4.02 2.57; C 8.90 0.87 1.48; N 9.37 0.71 2.55; C 3.81 7.78 1.48; N 4.12 7.40 2.55; C 7.93 6.74 1.20; N 6.94 7.44 1.29; C 2.97 -0.24 1.19; N 1.98 0.46 1.24; C 6.21 4.33 1.20; N 5.22 5.04 1.24; C 3.70 2.68 1.24; N 2.91 3.23 1.96"}}, {"copies": 11, "per_nm²": 11.7, "each_further_copy_eV": {"rev-vdW-DF2": 5.24, "r²SCAN+rVV10": 5.64, "optB88-vdW": 5.15, "RPBE": 5.87, "range": "0.72 eV, 13% of their mean size (0.49 eV without RPBE)", "signs": "agree"}, "mean_of_all_copies_eV": {"rev-vdW-DF2": 3.15, "r²SCAN+rVV10": 3.39, "optB88-vdW": 3.03, "RPBE": 3.75}, "in_rev-vdW-DF2": {"copies_by_their_bonds": {"C to 1 Al": 3, "C to 1 Al and 2 Ni": 3, "C to 2 Al and 2 Ni; N to 1 Al and 1 Ni": 2, "C to 2 Al and 2 Ni; N to 1 Al": 1, "C to 1 Al and 2 Ni; N to 1 Al": 1, "C to 2 Al and 2 Ni": 1}, "bonds_to_the_slab_Å": {"C–Al": "1.95 to 2.47", "C–Ni": "1.84 to 2.33", "N–Al": "1.90 to 2.00", "N–Ni": "2.11 to 2.22"}, "to_the_nearest_other_copy_Å": "2.29 to 2.82", "mean_bader_charge_e": -0.8, "work_function_eV": 8.71, "largest_move_of_a_slab_atom_Å": 0.32, "the_last_copy_is_bonded": "C to 2 Al and 2 Ni", "the_last_copy's_wavenumbers_cm-1": "116 199 246 308 357 1984", "structure_Å": "C 7.14 7.03 1.01; N 6.93 8.13 1.47; C 3.99 2.38 0.94; N 3.77 3.51 1.38; C -0.89 6.15 2.16; N -0.93 6.32 3.32; C 2.04 7.01 1.18; N 1.66 7.97 1.78; C 5.60 1.39 2.23; N 5.35 1.42 3.37; C -1.14 2.54 1.19; N -0.21 1.81 1.42; C 1.13 4.43 1.29; N 1.30 4.16 2.43; C 4.31 9.14 1.26; N 4.54 9.16 2.42; C 4.26 6.15 2.24; N 4.33 6.22 3.40; C 6.31 4.45 1.31; N 6.78 4.08 2.34; C 2.50 0.13 1.35; N 2.43 0.20 2.53"}}, {"copies": 12, "per_nm²": 12.8, "each_further_copy_eV": {"rev-vdW-DF2": 4.62, "r²SCAN+rVV10": 5.11, "optB88-vdW": 4.51, "RPBE": 5.41, "range": "0.90 eV, 18% of their mean size (0.60 eV without RPBE)", "signs": "agree"}, "mean_of_all_copies_eV": {"rev-vdW-DF2": 3.27, "r²SCAN+rVV10": 3.53, "optB88-vdW": 3.16, "RPBE": 3.89}, "in_rev-vdW-DF2": {"copies_by_their_bonds": {"C to 2 Al and 1 Ni": 7, "C to 2 Al and 2 Ni": 3, "C to 2 Al": 1, "C to 1 Al and 2 Ni; N to 1 Al and 2 Ni": 1}, "bonds_to_the_slab_Å": {"C–Al": "1.91 to 2.33", "C–Ni": "1.87 to 2.15", "N–Al": "1.87", "N–Ni": "2.22 to 2.23"}, "to_the_nearest_other_copy_Å": "2.42 to 2.80", "mean_bader_charge_e": -0.84, "work_function_eV": 8.26, "largest_move_of_a_slab_atom_Å": 0.32, "the_last_copy_is_bonded": "C to 2 Al and 2 Ni", "the_last_copy's_wavenumbers_cm-1": "196 207 285 318 360 1976", "structure_Å": "C 2.31 1.84 1.51; N 1.97 2.09 2.61; C -2.79 8.98 1.52; N -3.09 9.30 2.62; C -0.89 2.39 1.19; N -0.80 2.57 2.35; C -0.76 7.62 1.51; N -0.44 7.35 2.61; C 6.01 2.81 1.48; N 6.34 2.57 2.59; C 5.16 6.83 1.88; N 5.48 6.92 3.00; C 4.05 4.23 1.58; N 3.65 4.41 2.67; C 7.38 5.33 1.39; N 7.83 5.02 2.44; C 1.00 9.89 1.50; N 1.34 9.67 2.61; C 7.42 0.05 1.10; N 7.41 0.06 2.29; C 0.33 5.06 0.95; N 1.32 4.38 1.09; C 2.40 7.12 1.24; N 2.31 6.96 2.41"}}], "denser_layers": "With 16 copies DFT's relaxations left no such layer: two copies came within bonding distance (1 start); one of the slab's atoms left its site (1 start). So the last row is where the search ended, and a real layer may saturate before or after it.", "unevenness": "In rev-vdW-DF2 these counts lie above patches of a thinner and a denser layer: 11 (0.41 eV a cell). Either the copies gather into islands, or the cell or the search missed a lower arrangement.", "lower_structures": ["In rev-vdW-DF2, with 11 in the cell, a start in which one of the slab's atoms left its site ended 8.19 eV a cell lower, so that layer is at best metastable."], "whether_the_methods_agree_on_further_copies": {"margin_eV": 0.05, "on_each_member's_sign": {"agree": 8, "disagree": 0}, "on_each_pair's_order": {"agree": 22, "disagree": 0, "too_close_to_tell": 6}}, "notes_on_the_results": {"doubts": ["The layer of 10 has no energy. In DFT one of the slab's atoms left its site."]}, "run_times": ["a search for a fragment's layers with the learned potential PET-MAD (96 atoms): 3,418 s on 16 vCPUs (AMD EPYC).", "anneals by molecular dynamics, and relaxations with a learned potential, and not DFT, 10 runs (66 to 96 atoms): 60 to 159 s each on one shared H100.", "relaxations with a learned potential, and not DFT, 10 runs (66 to 96 atoms): 1 to 6 s each on one shared H100.", "rev-vdW-DF2 relaxation of a slab in our DFT code, 45 runs (64 to 96 atoms): 23 to 493 s each on 16 vCPUs (AMD EPYC).", "rev-vdW-DF2 single point on a slab in our DFT code, with a search for lower electronic states, 10 runs (64 to 88 atoms): 11 to 192 s each on 16 vCPUs (AMD EPYC).", "r²SCAN+rVV10 single point on a slab in our DFT code, with a search for lower electronic states, 9 runs (64 to 88 atoms): 66 to 92 s each on 16 vCPUs (AMD EPYC).", "optB88-vdW single point on a slab in our DFT code, with a search for lower electronic states, 9 runs (64 to 88 atoms): 18 to 34 s each on 16 vCPUs (AMD EPYC).", "RPBE single point on a slab in our DFT code, with a search for lower electronic states, 9 runs (64 to 88 atoms): 17 to 25 s each on 16 vCPUs (AMD EPYC).", "rev-vdW-DF2 force constants of an adsorbate by finite differences in our DFT code, 8 runs (66 to 88 atoms): 92 to 147 s each on 16 vCPUs (AMD EPYC)."]}